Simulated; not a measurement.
{"formula": "Rb3Au3Cl8", "space_group": "C2/c", "property": "spin–orbit splittings at the band edges", "method": {"name": "r²SCAN with spin–orbit coupling", "program": "dft", "known_error": "In our tests on 11 semiconductors with no atom heavier than tellurium, r²SCAN's split-off energies were typically 5% under the measured ones (in Carrier and Wei, arXiv:cond-mat/0403409), while its gaps are usually too narrow, and its spin splittings have had only one test against measurement (Sakano et al., arXiv:1205.3005)."}, "notes": ["The bands, and so the gap, were made self-consistent with spin–orbit coupling, with no atom moved.", "The crystal has an inversion, which with time reversal keeps every level twofold, so no band's spins are split.", "Coordinates of k are in the reciprocal axes of the conventional cell."], "caution": "The crystal's structure or ground state is in some doubt; see the notes after the results.", "values": {"r²SCAN_gap_without_the_coupling_eV": 0.58, "r²SCAN_gap_with_the_coupling_eV": 0.52, "valence_top_at": "zone-boundary point k = (1, 0, 0)", "conduction_bottom_at": "zone-boundary point k = (1, 0, 0)", "valence_spin_splitting_meV": 0, "valence_spin_splitting_coefficient_α_eV_Å": 0, "conduction_spin_splitting_meV": 0, "conduction_spin_splitting_coefficient_α_eV_Å": 0}, "structure": {"cell": {"a": 11.713, "b": 7.483, "c": 17.843, "beta": 99.93}, "sites": [["Rb", "4e", 0, 0.0147, 0.25], ["Rb", "8f", 0.1824, 0.5119, 0.5742], ["Au", "4a", 0, 0, 0], ["Au", "8f", 0.1099, 0.4966, 0.8049], ["Cl", "8f", 0.0365, 0.2909, 0.8801], ["Cl", "8f", 0.0661, 0.2226, 0.426], ["Cl", "8f", 0.1842, 0.0181, 0.0756], ["Cl", "8f", 0.2079, 0.3006, 0.2426]], "relaxed_in": "r²SCAN+rVV10", "starting_structure": "a measured one from the Crystallography Open Database"}, "ground_state": {"method": "r²SCAN+rVV10", "program": "dft", "energy_above_hull_meV_per_atom": 0, "magnetic_order": "none"}, "notes_on_the_results": {"notes": ["Without the coupling, neither edge is a threefold level that lies clear of the other bands, so no split-off energy is given.", "The remaining notes are on the crystal's structure and ground state.", "Its volume ends 6% smaller than in the measured structure from which it began, which is beyond the usual error.", "In our tests on compounds of Rh, Ir, Pd, Pt or Au with oxygen or a halogen, so narrow a gap in r²SCAN+rVV10 was typically 45 to 65% narrower than HSE06's, which may itself be too wide."]}, "run_times": {"this_property": ["r²SCAN single point (28 atoms, 15 k-points): 29 s on 4 vCPUs (AMD EPYC).", "r²SCAN single point (28 atoms, 64 k-points): 17 s on 16 vCPUs (AMD EPYC).", "r²SCAN single point with band energies, 2 runs (28 atoms, 36 k-points): 15 s (bands at 5 k-points) and 33 s (bands at 64 k-points) on 16 vCPUs (AMD EPYC).", "r²SCAN+SOC single point with band energies (28 atoms, 24 k-points, with a search for the band edges over many further k-points): 33 s on 16 vCPUs (AMD EPYC).", "Together these used 28 vCPU-minutes."]}}